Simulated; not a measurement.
{"formula": "Na5AgGe2S7", "space_group": "C2/c", "property": "spin–orbit splittings at the band edges", "method": {"name": "r²SCAN with spin–orbit coupling", "program": "dft", "known_error": "In our tests on 11 semiconductors with no atom heavier than tellurium, r²SCAN's split-off energies were typically 5% under the measured ones (in Carrier and Wei, arXiv:cond-mat/0403409), while its gaps are usually too narrow, and its spin splittings have had only one test against measurement (Sakano et al., arXiv:1205.3005)."}, "notes": ["The bands, and so the gap, were made self-consistent with spin–orbit coupling, with no atom moved.", "The crystal has an inversion, which with time reversal keeps every level twofold, so no band's spins are split.", "Coordinates of k are in the reciprocal axes of the conventional cell.", "The remaining notes are on the crystal's structure and ground state.", "r²SCAN puts Cu's and Ag's filled d levels too high, so such a compound's gap is typically 0.6 to 1.1 eV too narrow, and can close."], "values": {"r²SCAN_gap_without_the_coupling_eV": 2.28, "r²SCAN_gap_with_the_coupling_eV": 2.27, "valence_top_at": "zone-boundary point k = (0, 1, 0)", "conduction_bottom_at": "Γ", "valence_spin_splitting_meV": 0, "valence_spin_splitting_coefficient_α_eV_Å": 0, "conduction_spin_splitting_meV": 0, "conduction_spin_splitting_coefficient_α_eV_Å": 0}, "structure": {"cell": {"a": 9.154, "b": 10.255, "c": 14.779, "beta": 103.89}, "sites": [["Na", "4a", 0, 0, 0], ["Na", "8f", 0.119, 0.3549, 0.0816], ["Na", "8f", 0.2435, 0.2236, 0.3599], ["Ag", "4e", 0, 0.9166, 0.25], ["Ge", "8f", 0.1592, 0.4223, 0.8603], ["S", "4e", 0, 0.4576, 0.25], ["S", "8f", 0.0625, 0.2368, 0.8928], ["S", "8f", 0.1307, 0.1128, 0.1837], ["S", "8f", 0.1953, 0.4338, 0.4746]], "relaxed_in": "r²SCAN", "starting_structure": "a measured one from the Crystallography Open Database"}, "ground_state": {"method": "r²SCAN", "program": "dft", "energy_above_hull_meV_per_atom": 0, "magnetic_order": "none"}, "notes_on_the_results": {"notes": ["Without the coupling, neither edge is a threefold level that lies clear of the other bands, so no split-off energy is given."]}, "run_times": {"this_property": ["r²SCAN+SOC single point with band energies (30 atoms, 18 k-points, with a search for the band edges over many further k-points): 29 s on 16 vCPUs (AMD EPYC)."]}}